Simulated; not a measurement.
{"formula": "MnPtSb", "space_group": "F-43m", "property": "magnetic moments under pressure", "method": {"name": "r²SCAN, from cells of slightly less and more volume with the shape and atoms relaxed, at 0 K", "program": "dft", "known_error": "In our tests of r²SCAN on three strongly magnetic metals, the net moment's fall with pressure was within 12% of the measured one in two of them, but three times too small in YFe₂, and in 29 crystals whose d ln m/d ln V was 1 or more, another meta-GGA found no magnetic order in half, and typically differed by a factor of two in the rest."}, "notes": ["r²SCAN can give V, Cr or Mn moments that are too large, or that the real metal lacks, and may then make it far too soft. In one test, on ten metals in which a third or more of the atoms were of those elements and had at least 1 μB, three bulk moduli were 24 to 43% below the measured ones, and the rest within 18%.", "The values leave out spin–orbit coupling.", "The remaining notes are on the crystal's structure and ground state.", "r²SCAN can give a metal moments that are too large, or that the real one lacks, and can choose the wrong order.", "r²SCAN's large moments on Mn made several metals' volumes over 5% too large in our tests."], "caution": "The crystal's structure or ground state is in some doubt; see the notes after the results.", "values": {"log_moment_slope_with_log_volume": 0.33, "hydrostatic_bulk_modulus_GPa": 118}, "structure": {"cell": {"a": 6.213}, "sites": [["Mn", "4a", 0, 0, 0], ["Pt", "4c", 0.25, 0.25, 0.25], ["Sb", "4b", 0.5, 0.5, 0.5]], "relaxed_in": "r²SCAN", "starting_structure": "a measured one from the Crystallography Open Database"}, "ground_state": {"method": "r²SCAN", "program": "dft", "energy_above_hull_meV_per_atom": 0, "magnetic_order": "ferromagnetic"}, "notes_on_the_results": {"notes": ["With 2% less and more volume (steps of 0.02 in ln V), and the shape and atoms relaxed, in the same magnetic order, the pressure changes by +2.46 and −2.24 GPa, which is a bulk modulus of 118 GPa.", "The integral of the spin density's size, which is 1.58 μB per atom, changes by −0.68% when squeezed and by +0.65% when stretched, so d ln m/d ln V is 0.33. The net moment changes by −0.025 and +0.022 μB per formula unit.", "The remaining notes are on the crystal's structure and ground state.", "Learned potentials relaxed some other structures of this formula and put them higher, and DFT didn't calculate them, so one may still be lower."]}, "run_times": {"this_property": ["r²SCAN relaxation in a fixed cell, 3 runs (3 atoms, 15×15×15 k-mesh, spin-polarised, 1 step): 6 to 8 s each on 16 vCPUs (AMD EPYC), summing to 21 s."]}}